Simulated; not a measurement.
{"film": "Ni2Si", "face": "δ-Ni₂Si(100)", "precursor": "Ni(Me-amd)2", "co_reactants": ["SiH3N(CH3)2"], "abbreviations": {"HMe-amd": "N,N'-dimethylacetamidine, C4H10N2", "Me-amd": "N,N'-dimethylacetamidinate, C4H9N2"}, "about": "A calculated cycle of thermal atomic layer deposition (ALD), in growth on one face of the film itself, so it says nothing of nucleation on another material. Its values are calculated, and use a measurement only where they say so. The precursor and the process may never have been tried, and volatility wasn't calculated. * marks an adsorbed species, (g) a gas and (s) a solid. Formulas show which atoms are joined, and no multiple bonds.", "caveat": "In rev-vdW-DF2's tests of this slab with Cl, CO and an adatom, a finer k-mesh than the energies' moved an energy of adsorption by up to 0.007 eV (0.5%), a wider cell (where the site was the same) by 0.009 eV (0.7%), and more held layers by 0.07 eV (5.0%), where the percentages are of those energies' mean size. The film is taken to be this form of the crystal, though it may grow in another, or be amorphous.", "series": ["Thermal ALD on δ-Ni₂Si(100) with SiH3N(CH3)2, in which the metal's precursor changes", "Thermal ALD on δ-Ni₂Si(100) from Ni(Me-amd)2, in which the co-reactant changes", "Thermal ALD from Ni(Me-amd)2 and SiH3N(CH3)2, in which the film or its face changes"], "conditions": "Ni(Me-amd)2 at 10 Pa for 2 s, then SiH3N(CH3)2 at 100 Pa for 10 s, each followed by 5 s in vacuum.", "method": {"slab": "The slab was cut from the crystal at rev-vdW-DF2's lattice (a = 5.016, b = 3.715, c = 7.040 Å), and is 6.9 Å thick, with its lowest 44% of atoms held and Ni outermost. In rev-vdW-DF2 it had the lowest surface energy, by only 1 to 3%, of 57 endings of 9 low-index faces that aren't polar, each in its smallest cell, at chemical potentials midway between those of the film's equilibria with its two neighbouring solids.", "dft": "Plane-wave PAW DFT in our DFT code. Each adsorbed fragment and each step was calculated alone on a slab about 11 to 14 Å wide. Learned potentials proposed poses and paths, and rev-vdW-DF2 gave the structures and the adsorbates' harmonic vibrations. r²SCAN+rVV10, optB88-vdW and RPBE are single points on those. optB88-vdW is close kin to rev-vdW-DF2, so their agreement shows little. RPBE has no dispersion, and can leave a molecule unbound on those structures, which acts as a false barrier to its landing, so its kinetics means little for bulky precursors.", "network": "The steps were listed by rule: the loss of each ligand, the scissions of small fragments, chosen transfers of H and of ligands, and the ways to volatile products. A step outside that list may be faster. A metal complex or silane that any of our cycles doses is taken only in the pose in which it lands, even where a step makes it on the face. Some have a form that is lower by 0.2 to about 2 eV, so such a step can be far too slow. A larger ligand breaks down only by the one or two routes that a rough search with the learned potential PET-MAD found easiest, and takes H in one order. That choice matters: for one Ru precursor, adding other cycles' carbon fragments cut the growth 7 to 600 times, and the precursor's own deposition thousands of times.", "rates": "Harmonic transition-state theory, on the adsorbates' own modes less a saddle's lowest, with those under 50 cm⁻¹ raised to that, and ideal gases with their full entropy. There's no tunnelling, and equivalent paths count once. Diffusion and a molecule's landing in its adsorbed state are assumed to have no barrier. An atom joins or leaves a solid, with no barrier, as a bare adatom. On a flat face a lone one usually lies well above the solid, so the last ligand may leave more easily at a real step or island. A metal atom can also do so with one of the face's O, as at a kink, and in a further run with one halogen. Either can give etching, which may or may not be real. Where DFT's layers of a compound film's own elements, or of Al or Zn, gather into islands, atoms also pass straight between those and the solids, which can speed etching as well as growth, though a step's values are a lone adatom's. Other atoms first have to leave theirs.", "simulation": "Our own mean-field rate equations, with 15 sites a nm² and nothing fitted to measurements, ran from the clean face for up to 100 cycles. Residues can go on building up for thousands, so even a growth that isn't marked as still changing may later fall, or stop. By-products never return, one with a metal, Si or B but no C or H leaves no faster than its vapour pressure in that functional allows (where it isn't also a reactant, and the calculated solids and 100 Pa of O2 can make it up; RPBE's is often many powers of ten above the others', and can give false etching), and the face keeps its structure. In a cycle, residues stay on top and block the face, and a solid that their chemical potentials favour is only noted. The precursor was also run by itself, on the steps that all its cycles on this face share, and once more with its metal's carbides, nitrides, oxides and phosphides free to grow and one atomic layer of the film within reach. Any carbon of its own can also become graphite, with no barrier, in a third such run, and in no other. In those three its own O, and its N except on a nitride, are crowded as its other fragments are. No other solid has a surface of its own, so the model can miss the growth of an oxide that ends a real window. The cycles ended sooner only where they repeated exactly, or were very slow to integrate. Any others are marked as still changing if their deposit varied by over 5% plus 0.005 atoms a nm² in the last 30, unless they swing. A swing's mean can depend on the time steps. The metal and each calculated compound of the film's two elements can grow, with no barrier to nucleation or to mixing, though a bare metal atom reaches a compound only through its pure solid, and one atomic layer of the earlier film can react in each cycle, or in the whole of a reactant's run by itself. Many windows rest on that depth. Si or B that nothing takes up stays adsorbed, so its dose limits itself by assumption. Bare foreign adatoms that are under 1e-20 a site name no solid, unless the face also holds islands of them, or bare carbon chains.", "crowding": "A fragment's binding weakens as in DFT's layers of it, or of one with the same two or more atoms other than H, and steeply beyond the densest, which a small cell can make too sharp for a large ligand. Any other, and NH3, is raised by the layer's spreading pressure times its van der Waals footprint, and if it's volatile by at most its binding. Any attraction in DFT's layers is left out, unless single atoms gather into islands. A gas with a calculated vapour pressure counts as volatile above 1e-4 Pa, a sharp switch that can itself start or stop the growth. Only this cycle's own layers lend their curves, so another cycle on this face may crowd the same fragment differently. A molecule that may lie on top of the layer takes almost no room, so one that evaporates slowly can pile up past a layer. A metal complex's saddle is raised as its reactants are, and any other by the mean of its two sides. There are no hydrogen bonds between unlike species, so NH3 and H2O are hindered too much. In 5678 of our rev-vdW-DF2 calculations of a fragment or a saddle in a layer of another, made after this rule was chosen, the mean rise was 0.52 eV, and 0.80 eV by this rule, whose mean error was 0.50 eV (77% of the rises' mean size). 40% of those layers were of O, CO, Cl or F, and 75% on pure metals. A full layer can jam, since a step's products need their whole size in it, which can give a false lack of growth. Growth can be very sensitive to those sizes: making one residue 7% smaller cut one cycle's a hundredfold, and giving fragments that differ only in H their own sizes, in place of one, moved some onsets by over 200 K, in several functionals alike. The model also assumes that H crowds only H, that bare metal atoms crowd only each other, that a co-reactant's own O, N, halogen, Si, B, Al or Zn species crowd only each other (but for O beside a halide or oxide precursor), and that all the rest crowd each other. In DFT's layers those groups do crowd each other. The assumption stands in for a real layer's defects and for reactions on top of it, so the groups' amounts can add up to more than a real face holds. One further run has a single group. Where a layer was calculated in two cells, and its lone fragment binds more strongly in the wider one than in the narrower, that gain is left out, as is any smaller repulsion."}, "checks_against_measurements": ["This model missed our pass mark against published processes (70% of each outcome right, and temperatures within 50 K, better than guessing their median and 75% in order). So did an earlier version, whose cases guided its changes. It ran at its own doses, on flat faces, and is fitted to no case, but wasn't built blind to any. Growth counted, self-limited or not, at any temperature that the paper tried, unless one foreign solid stayed favoured. The figures are rev-vdW-DF2's. Its new cases are too few for a pass. Of 6 processes that grew the metal, it grew it in 3, but all of those are just old cases with one more dose. In 6 that grew an oxide or a nitride, it grew no metal, but nothing else either. For 7 precursors, its temperatures of decomposition were a mean 219 K from the published ones (42% of the absolute temperature; +162 K with its sign), or 120 K (23%; +40 K) if their carbon can become graphite, against 85 K for guessing their median. Many of the published ones are only upper bounds, and one is disputed. On the old cases, which are no test of the changes, it grew the metal in 19 of the 24 that did (RPBE in 4, and rev-vdW-DF2 in 2 if every adsorbate crowds every other), and wrongly in 3 of the 11 that didn't. It was off by 78 K (16%; +58 K) in 18 lowest reported temperatures of growth, against 47 K for guessing, and by 267 K (50%; +255 K) in 8 of decomposition, or 126 K (24%; +37 K) with graphite, against 86 K. Temperatures outside 50 to 650 °C count as those ends, and without graphite 9 of the 15 precursors didn't decompose below 650 °C. Most of the processes that grew the metal burn the ligands of Ru, Rh or Ir, and none confirms the model's growth from a chloride, or of a silicide or an aluminide.", "Against the tabulated enthalpies of 26 whole reactions of 12 precursors (halides, carbonyls and RuO₄), for each molecule of precursor, the mean absolute error was 1.57 eV (47% of the mean size) in rev-vdW-DF2, 1.59 (47%) in r²SCAN+rVV10, 1.94 (57%) in optB88-vdW and 1.76 (52%) in RPBE. Every one was too far uphill in every method, so the methods' spread doesn't show this error. VASP repeated three of them in all but RPBE, and was a further 0.05 to 0.36 eV uphill (2% to 13% of the error). In rev-vdW-DF2, 93 differences between them of over 0.3 eV (5.1 on average) were 15% off, and 95% had the right sign. So rev-vdW-DF2 missed our pass mark (0.5 eV and 15%). For 3 that burn two precursors' ligands, the mean absolute error was 5.53 eV (8.9% of the mean size) in rev-vdW-DF2, 4.46 (7.1%) in r²SCAN+rVV10, 5.67 (9.1%) in optB88-vdW and 4.88 (7.8%) in RPBE. So rev-vdW-DF2 missed our pass mark (the same).", "Against 15 barriers of small molecules on Ru, Rh, Ir and NiAl, derived from measurements (three are those of functionals that match molecular beams, one of them RPBE), the mean absolute error was 0.41 eV (46% of the mean size) in rev-vdW-DF2, 0.50 (55%) in r²SCAN+rVV10, 0.35 (39%) in optB88-vdW and 0.16 (18%) in RPBE. On average rev-vdW-DF2 put the 7 from the gas 0.56 eV (77%) too low, the 5 splittings on the surface 0.29 eV (31%) too low and the 3 recombinations 0.28 eV (22%) too high. In rev-vdW-DF2, 29 differences between them of over 0.2 eV (0.87 on average) were 58% off, and 86% had the right sign. So rev-vdW-DF2 missed our pass mark (0.2 eV and 25%, with differences under 50% off and 85% right in sign). RPBE met it. Trends between faces are barely tested. No measured case had a halogen, a precursor or a large ligand, or was on Mo or a silicide.", "Against 9 binding energies of H, O and small molecules on Ru, Rh and Ir, derived from measurements, the mean absolute error was 0.33 eV (29% of the mean size) in rev-vdW-DF2, 0.49 (43%) in r²SCAN+rVV10, 0.33 (29%) in optB88-vdW and 0.29 (25%) in RPBE. In rev-vdW-DF2, all of them were too strong. RPBE's error is mostly that of NH₃ and two alkanes, which it binds too weakly or not at all. In rev-vdW-DF2, 7 differences between them of over 0.2 eV (0.61 on average) were 25% off, and 100% had the right sign. So rev-vdW-DF2 missed our pass mark (0.2 eV and 25%, with differences under 50% off and 85% right in sign). Trends between faces are barely tested. No measured case had a halogen, a precursor or a large ligand, or was on Mo or a compound."], "this_network": {"fragments": 72, "steps": {"with a saddle": 105, "with no saddle on their lowest proposed path": 2, "with an estimated top": 1}, "layers": 16}, "how_steps_are_given": "Each functional's list is the reaction energy and the barrier (electronic, in eV), and log10 of the rate constant per second at 200, 300 and 400 °C. All are for the bare face, and count from reactants that lie apart, so crowding changes them. A rate is the constant times each reactant's coverage, and a landing's is for one site at its dose's pressure. The bonds and the prefactor are rev-vdW-DF2's, and the prefactor goes with the electronic barrier at 300 °C. The lists of fastest steps rank only scissions, chosen transfers and desorption, and not additions or most other reverse steps, which may be faster.", "cycle": {"simulation": "rev-vdW-DF2's at 50 °C", "outcome": "unlimited growth, off the film's composition", "its last cycle's balance for each Ni atom, to two figures, without traces but with side reactions, which an endless supply of gas can make huge": "Ni(Me-amd)2(g) + 2 SiH3N(CH3)2(g) → NiSi2(s) + 2 CH3NC(CH3)NCH2(g) + 2 CH3NCH2(g) + 5 H2(g)", "doubt": "For its gases to leave at 50 °C, the model's crowding has to weaken their binding: CH3NC(CH3)NCH2's by at least 1.4 eV. On a real face they may stay, or react in another way.", "route": "One closed route along that cycle's net flows, for one unit of NiSi2. Others run beside it, so its net reaction needn't be the balance.", "net": {"reaction": "Ni(Me-amd)2(g) + 2 SiH3N(CH3)2(g) → NiSi2(s) + 2 CH3NC(CH3)NCH2(g) + 2 CH3NCH2(g) + 5 H2(g)", "electronic energy, and free energy at 200, 300 and 400 °C with each gas at 1 bar, in eV": {"rev-vdW-DF2": [3.38, -1.08, -1.84, -2.61], "r²SCAN+rVV10": [3.98, -0.47, -1.23, -2.01], "optB88-vdW": [3.67, -0.78, -1.54, -2.32], "RPBE": [2.9, -1.56, -2.32, -3.09]}, "agreement": "The functionals agree on the sign at 300 °C, where they differ by up to 1.09 eV, or 63% of its mean size.", "by_other_methods": {"about": "Enthalpy at 298 K, partly from measurement. The gases and the solid's free atoms are in each method, in Gaussians, with rev-vdW-DF2's vibrations. The atoms condense by their elements' measured enthalpies of sublimation (CRC Handbook, 2000), and a compound forms from its elements in rev-vdW-DF2. It has no spin–orbit coupling, whose lowering of a heavy atom would put deposition further downhill. No rate or simulation uses it. Against the tabulated enthalpies of 12 reductions of gaseous halides and oxides by H₂, the mean absolute error was 0.46 eV (20% of the mean size) in ωB97M-V, 0.55 (23%) in ωB97M(2) and 0.35 (15%) in CCSD(T). So ωB97M-V missed our pass mark (0.5 eV and 15%). On the 26 reactions by which the slabs' methods were checked, the mean absolute error was 0.72 eV (21% of the mean size) in ωB97M-V, 0.85 (25%) in ωB97M(2) and 0.32 (9.4%) in CCSD(T). On the 3 that burn ligands, the mean absolute error was 1.68 eV (2.7% of the mean size) in ωB97M-V, 1.68 (2.7%) in ωB97M(2) and 0.32 (2.1%) in CCSD(T) (on the 1 that gave a value). No scored case had Rh or Ir. The double hybrid ωB97M(2) can break down on Ni and Co complexes: it gives 4.0 eV for Ni(CO)4 → Ni + 4 CO, over twice CCSD(T)'s 1.9. No scored case had Co.", "enthalpy_at_25_°C_eV": {"CCSD(T)": 2.96, "ωB97M-V": 2.86, "ωB97M(2)": 3.71}}}, "doses": [{"dose": "Ni(Me-amd)2", "sum": "Ni(Me-amd)2(g) → Ni(s) + 2 CH3NC(CH3)NCH2(g) + H2(g)", "steps": [{"step": "Ni(Me-amd)2(g) → Ni(Me-amd)2*", "rev-vdW-DF2": [-4.35, 0.0, 3.7, 3.7, 3.7], "r²SCAN+rVV10": [-4.62, 0.0, 3.7, 3.7, 3.7], "optB88-vdW": [-4.39, 0.0, 3.7, 3.7, 3.7], "RPBE": [-1.92, 0.0, 3.7, 3.7, 3.7]}, {"step": "Ni(Me-amd)2* → Ni(Me-amd)* + Me-amd*", "note": "Its lowest proposed path had no saddle. Any further barrier is the height of a pose on that path over the lowest one.", "rev-vdW-DF2": [-0.32, 0.0, 13.0, 13.1, 13.0], "r²SCAN+rVV10": [-0.47, 0.0, 13.0, 13.1, 13.1], "optB88-vdW": [-0.27, 0.0, 13.0, 13.1, 13.1], "RPBE": [-0.55, 0.0, 13.0, 13.1, 13.1], "log10_prefactor": 13.1}, {"step": "Ni(Me-amd)* → Ni* + Me-amd*", "rev-vdW-DF2": [0.11, 0.4, 8.8, 9.5, 10.0], "r²SCAN+rVV10": [0.2, 0.48, 7.9, 8.8, 9.4], "optB88-vdW": [0.05, 0.36, 9.2, 9.8, 10.3], "RPBE": [0.02, 0.26, 10.3, 10.7, 11.1], "bonds_at_the_saddle": "Ni–N 2.76 Å", "log10_prefactor": 13.0}, {"step": "Me-amd* → CH3NC(CH3)NCH2* + H*", "times": "2", "rev-vdW-DF2": [0.19, 0.84, 5.5, 6.8, 7.8], "r²SCAN+rVV10": [0.16, 0.83, 5.7, 7.0, 7.9], "optB88-vdW": [0.27, 0.96, 4.3, 5.8, 6.9], "RPBE": [0.27, 0.94, 4.5, 6.0, 7.1], "bonds_at_the_saddle": "C–H 1.55 Å", "log10_prefactor": 14.2}, {"step": "CH3NC(CH3)NCH2* → CH3NC(CH3)NCH2(g)", "times": "2", "rev-vdW-DF2": [2.77, 2.77, -9.8, -4.9, -1.4], "r²SCAN+rVV10": [3.11, 3.11, -13.5, -7.9, -4.0], "optB88-vdW": [2.75, 2.75, -9.6, -4.7, -1.3], "RPBE": [1.47, 1.47, 4.0, 6.5, 8.3], "log10_prefactor": 19.4}, {"step": "2 H* → H2*", "rev-vdW-DF2": [-0.04, 0.4, 9.3, 10.1, 10.7], "r²SCAN+rVV10": [-0.05, 0.37, 9.7, 10.4, 10.9], "optB88-vdW": [-0.09, 0.4, 9.4, 10.2, 10.7], "RPBE": [-0.01, 0.47, 8.7, 9.6, 10.2], "bonds_at_the_saddle": "H–H 1.59 Å", "log10_prefactor": 13.7}, {"step": "H2* → H2(g)", "rev-vdW-DF2": [0.58, 0.58, 9.0, 9.9, 10.6], "r²SCAN+rVV10": [0.73, 0.73, 7.4, 8.6, 9.5], "optB88-vdW": [0.52, 0.52, 9.7, 10.5, 11.1], "RPBE": [0.37, 0.37, 11.2, 11.7, 12.1], "log10_prefactor": 15.0}, {"step": "Ni* → Ni(s)", "reaction_energy_eV": {"rev-vdW-DF2": -0.06, "r²SCAN+rVV10": -0.2, "optB88-vdW": -0.02, "RPBE": 0.08}}]}, {"dose": "SiH3N(CH3)2", "sum": "Ni(s) + 2 SiH3N(CH3)2(g) → NiSi2(s) + 2 CH3NCH2(g) + 4 H2(g)", "steps": [{"step": "SiH3N(CH3)2(g) → SiH3N(CH3)2*", "times": "2", "rev-vdW-DF2": [-2.26, 0.0, 5.0, 4.9, 4.9], "r²SCAN+rVV10": [-2.56, 0.0, 5.0, 4.9, 4.9], "optB88-vdW": [-2.16, 0.0, 5.0, 4.9, 4.9], "RPBE": [-1.14, 0.0, 5.0, 4.9, 4.9]}, {"step": "SiH3N(CH3)2* → SiH2N(CH3)2* + H*", "times": "2", "rev-vdW-DF2": [-0.45, 0.16, 12.8, 13.0, 13.1], "r²SCAN+rVV10": [-0.59, 0.13, 13.0, 13.1, 13.1], "optB88-vdW": [-0.29, 0.18, 12.6, 12.8, 13.0], "RPBE": [-0.5, 0.07, 13.0, 13.1, 13.1], "bonds_at_the_saddle": "Si–H 2.03 Å", "log10_prefactor": 14.4}, {"step": "SiH2N(CH3)2* → SiHN(CH3)2* + H*", "times": "2", "rev-vdW-DF2": [0.24, 0.25, 11.1, 11.5, 11.8], "r²SCAN+rVV10": [0.31, 0.31, 10.3, 11.0, 11.4], "optB88-vdW": [0.25, 0.27, 10.9, 11.4, 11.7], "RPBE": [0.19, 0.21, 11.6, 11.9, 12.2], "bonds_at_the_saddle": "Si–H 2.30 Å", "log10_prefactor": 13.8}, {"step": "SiHN(CH3)2* → SiN(CH3)2* + H*", "times": "2", "rev-vdW-DF2": [0.23, 0.27, 10.9, 11.4, 11.7], "r²SCAN+rVV10": [0.28, 0.32, 10.4, 11.0, 11.4], "optB88-vdW": [0.25, 0.3, 10.6, 11.1, 11.5], "RPBE": [0.18, 0.22, 11.4, 11.8, 12.1], "bonds_at_the_saddle": "Si–H 2.37 Å", "log10_prefactor": 13.8}, {"step": "SiN(CH3)2* → N(CH3)2* + Si*", "times": "2", "rev-vdW-DF2": [0.08, 0.84, 3.6, 5.1, 6.2], "r²SCAN+rVV10": [0.2, 0.92, 2.7, 4.3, 5.5], "optB88-vdW": [0.08, 0.84, 3.6, 5.1, 6.1], "RPBE": [0.29, 1.18, -0.1, 2.0, 3.6], "bonds_at_the_saddle": "N–Si 2.71 Å", "log10_prefactor": 12.5}, {"step": "N(CH3)2* → CH3NCH2* + H*", "times": "2", "rev-vdW-DF2": [0.38, 0.81, 6.6, 7.8, 8.7], "r²SCAN+rVV10": [0.4, 0.86, 6.0, 7.4, 8.3], "optB88-vdW": [0.43, 0.85, 6.1, 7.5, 8.4], "RPBE": [0.11, 0.67, 8.0, 9.0, 9.7], "bonds_at_the_saddle": "C–H 1.65 Å", "log10_prefactor": 14.9}, {"step": "CH3NCH2* → CH3NCH2(g)", "times": "2", "rev-vdW-DF2": [1.5, 1.5, 1.5, 4.1, 5.9], "r²SCAN+rVV10": [1.66, 1.66, -0.2, 2.6, 4.6], "optB88-vdW": [1.52, 1.52, 1.3, 3.9, 5.7], "RPBE": [0.82, 0.82, 8.8, 10.0, 10.9], "log10_prefactor": 17.3}, {"step": "1/2 Ni(s) + Si* → 1/2 NiSi2(s)", "times": "2", "reaction_energy_eV": {"rev-vdW-DF2": -0.05, "r²SCAN+rVV10": -0.16, "optB88-vdW": -0.03, "RPBE": 0.04}}, {"step": "2 H* → H2*", "times": "4", "values": "as above"}, {"step": "H2* → H2(g)", "times": "4", "values": "as above"}]}]}, "competing_reactions": {"fastest_steps_of_each_reactant_and_ligand": {"Ni(Me-amd)2*": [{"step": "Ni(Me-amd)2* → Ni(Me-amd)* + Me-amd*", "values": "as above"}, {"step": "Ni(Me-amd)2* → Ni(CH3NC(CH3)NCH2)(Me-amd)* + H*", "rev-vdW-DF2": [0.15, 0.77, 5.9, 7.1, 7.9], "r²SCAN+rVV10": [-0.01, 0.77, 5.9, 7.1, 8.0], "optB88-vdW": [0.25, 0.86, 4.9, 6.3, 7.3], "RPBE": [0.19, 0.98, 3.6, 5.2, 6.3], "bonds_at_the_saddle": "C–H 1.74 Å", "log10_prefactor": 13.9}, {"step": "Ni(Me-amd)2* + H* → Ni(Me-amd)* + HMe-amd*", "note": "Its top is the highest of several saddles.", "rev-vdW-DF2": [-0.4, 0.89, 4.0, 5.6, 6.8], "r²SCAN+rVV10": [-0.53, 0.89, 4.0, 5.6, 6.8], "optB88-vdW": [-0.36, 0.88, 4.1, 5.7, 6.8], "RPBE": [-0.63, 0.76, 5.4, 6.7, 7.7], "bonds_at_the_saddle": "Ni–N 1.96 Å, N–H 1.43 Å", "log10_prefactor": 13.5}, {"step": "Ni(Me-amd)2* → Ni(Me-amd)2(g)", "rev-vdW-DF2": [4.35, 4.35, -24.0, -16.1, -10.6], "r²SCAN+rVV10": [4.62, 4.62, -26.9, -18.5, -12.6], "optB88-vdW": [4.39, 4.39, -24.4, -16.4, -10.8], "RPBE": [1.92, 1.92, 2.0, 5.3, 7.7], "log10_prefactor": 22.2}], "SiH3N(CH3)2*": [{"step": "SiH3N(CH3)2* → SiH2N(CH3)2* + H*", "values": "as above"}, {"step": "SiH3N(CH3)2* → N(CH3)2* + SiH3*", "rev-vdW-DF2": [-0.28, 0.89, 3.4, 5.1, 6.3], "r²SCAN+rVV10": [-0.41, 0.93, 3.0, 4.7, 6.0], "optB88-vdW": [-0.17, 0.89, 3.4, 5.1, 6.3], "RPBE": [-0.08, 1.05, 1.7, 3.7, 5.1], "bonds_at_the_saddle": "N–Si 2.17 Å", "log10_prefactor": 13.0}, {"step": "SiH3N(CH3)2* → SiH3N(CH3)2(g)", "rev-vdW-DF2": [2.26, 2.26, -4.7, -0.6, 2.3], "r²SCAN+rVV10": [2.56, 2.56, -7.9, -3.2, 0.0], "optB88-vdW": [2.16, 2.16, -3.6, 0.3, 3.0], "RPBE": [1.14, 1.14, 7.2, 9.2, 10.6], "log10_prefactor": 19.3}], "Me-amd*": [{"step": "Me-amd* → CH3NC(CH3)NCH2* + H*", "values": "as above"}]}, "the_precursor_alone": {"about": "One dose and purge of the precursor on the clean face at 400 °C, in rev-vdW-DF2's simulation.", "gases_given_off_less_taken_up_per_nm2": {"H2(g)": 240000, "CH3NC(CH3)NCH2(g)": 210000, "Ni(Me-amd)2(g)": -130000, "HCN(g)": 110000, "C2H2(g)": 53000, "C2H4(g)": 2600, "HMe-amd(g)": 32}, "left_on_each_nm2": {"C2*": 3.9, "Ni*": 3.9}, "one_of_its_routes": "Ni(Me-amd)2(g) → Ni(s) + 2 CH3NC(CH3)NCH2(g) + H2(g)", "steps": [{"step": "Ni(Me-amd)2(g) → Ni(Me-amd)2*", "values": "as above"}, {"step": "Ni(Me-amd)2* → Ni(Me-amd)* + Me-amd*", "values": "as above"}, {"step": "Ni(Me-amd)* → Ni* + Me-amd*", "values": "as above"}, {"step": "Me-amd* → CH3NC(CH3)NCH2* + H*", "times": "2", "values": "as above"}, {"step": "CH3NC(CH3)NCH2* → CH3NC(CH3)NCH2(g)", "times": "2", "values": "as above"}, {"step": "2 H* → H2*", "values": "as above"}, {"step": "H2* → H2(g)", "values": "as above"}, {"step": "Ni* → Ni(s)", "values": "as above"}]}, "by_thermodynamics": {"about": "Each reactant's most favourable overall reaction by itself or with the film, whatever its rate, among the calculated solids and this network's gases, by rev-vdW-DF2's free energy at 300 °C.", "Ni(Me-amd)2": {"reaction": "15 Ni2Si(s) + Ni(Me-amd)2(g) → Ni31Si12(s) + Si3N4(s) + 7/2 C(s) + 9/2 CH4(g)", "electronic energy, and free energy at 200, 300 and 400 °C with each gas at 1 bar, in eV": {"rev-vdW-DF2": [-8.43, -10.27, -10.58, -10.87], "r²SCAN+rVV10": [-9.16, -11.0, -11.3, -11.6], "optB88-vdW": [-9.36, -11.19, -11.5, -11.8], "RPBE": [-7.14, -8.97, -9.28, -9.58]}, "agreement": "The functionals agree on the sign at 300 °C, where they differ by up to 2.22 eV, or 21% of its mean size."}, "SiH3N(CH3)2": {"reaction": "SiH3N(CH3)2(g) → 1/4 Si3N4(s) + 1/4 SiC(s) + H2(g) + 7/4 CH4(g)", "electronic energy, and free energy at 200, 300 and 400 °C with each gas at 1 bar, in eV": {"rev-vdW-DF2": [-2.97, -3.84, -4.0, -4.16], "r²SCAN+rVV10": [-3.24, -4.11, -4.27, -4.43], "optB88-vdW": [-3.0, -3.87, -4.04, -4.19], "RPBE": [-2.63, -3.5, -3.66, -3.82]}, "agreement": "The functionals agree on the sign at 300 °C, where they differ by up to 0.61 eV, or 15% of its mean size."}}, "decomposition_in_the_gas": {"method": "Single points in Gaussian bases in our DFT code, on PBE0-D3(BJ) structures, for the single steps that a search with the learned potential OrbMol-v2 found likeliest. Saddles have transition-state theory's rates, and bonds that break without one a ceiling, from rejoining at every collision. The rates are for 10 Pa of the vapour in 100 Pa of N2, and are forward ones alone, so less is lost where the products rejoin. Surfaces, chains and routes of several steps aren't counted, and can be far faster. Against 5 measured rates of silanes' and aluminium alkyls' eliminations at high pressure, the rates were off by a mean factor of 18.1 in ωB97M-V, 19.8 in PBE0-D3(BJ) and 86.0 in r²SCAN-D4. As free-energy barriers, in ωB97M-V, 8 differences between them of over 0.2 eV (0.68 on average) were 29% off, and 100% had the right sign. So ωB97M-V missed our pass mark (tenfold, with differences under 50% off and 85% right in sign). No transition metal's rate was checked, nor the slowing at low pressure. These rates aren't in the simulation.", "Ni(Me-amd)2": {"fastest_at_400_°C": "Ni(Me-amd)2 → NiH(Me-amd) + CH3NC(CH3)NCH2", "doubts": ["Some of these results are doubtful; see the notes after them."], "log10 of a ceiling on the calculated channels' forward rate per second at 200, 300 and 400 °C": {"ωB97M-V": [-7.4, -2.3, 1.3], "PBE0-D3(BJ)": [-8.8, -3.4, 0.4], "r²SCAN-D4": [-7.5, -3.5, -0.3], "ωB97M(2)": [-10.5, -4.7, -1.8], "CCSD(T)": [-9.3, -5.1, -1.8]}, "notes_on_the_results": {"doubts": ["The fastest channel, Ni(Me-amd)2 → NiH(Me-amd) + CH3NC(CH3)NCH2, needs a change of spin, so its real rate may be lower by many powers of ten.", "ωB97M-V's energy of Ni(Me-amd)2 → NiH(Me-amd) + CH3NC(CH3)NCH2 is 43 kJ/mol below CCSD(T)'s 326 (both electronic), so the main value is unsure.", "The energy of Ni(Me-amd)2 → NiH(Me-amd) + CH3NC(CH3)NCH2 by ωB97M(2) lies 43 kJ/mol outside the other functionals' 283 to 305 (all electronic). Either side may be wrong."]}}, "SiH3N(CH3)2": {"fastest_at_400_°C": "SiH3N(CH3)2 → SiHN(CH3)2 + H2", "log10 of the calculated channels' forward rate per second at 200, 300 and 400 °C": {"ωB97M-V": [-14.8, -9.8, -6.3], "PBE0-D3(BJ)": [-13.4, -8.7, -5.3], "r²SCAN-D4": [-12.9, -8.3, -4.9], "ωB97M(2)": [-15.8, -10.6, -7.0], "CCSD(T)": [-15.0, -10.0, -6.5]}}}}, "simulated_growth": {"about": "Simulated every 25 °C. Growth is the metal's atoms a nm² in the last cycle, and counts from 0.15. It's unlimited, as in chemical vapour deposition, if it's over 30 or if a dose of the precursor by itself still deposits over a quarter as much after 200 to 1,900 s of it, on the shared steps, which lack any traps or routes that this cycle's add. That deposit may then still be changing, by tenfold or more. What one reactant deposits otherwise is named at about that share, and etching is a net loss of the metal. Such rates assume an endless supply of gas. Self-limited growth needn't be saturated, since the cycle may clear the residues that stop a reactant by itself. A window is where growth is self-limited, the metal's share of the deposit is within 9 at.% of the film's, the precursor doesn't go on depositing with its residues, and no foreign solid is named. One is named only if it's favoured at the end of every dose (in unlimited growth, of the precursor's), among the elements and the incomplete set of compounds, nearly all binary, that were calculated. The face also has to hold over one atom a nm² of each of its foreign elements, even if only in whole ligands, so a solid may be favoured within a window too. Of several, the one that gains most for each of its atoms is named, though another may be more stable. Where the cycles swing, and no solid passes that test in all of them, one that passes it in over half of them is named. All four functionals put every checked deposition from a halide, a carbonyl or RuO4 too far uphill, by about half of its enthalpy's mean size, so a lack of growth, or etching, may be false even where they agree.", "doubt": "Any metal from the precursor by itself grows at this compound face's rates, though it would soon cover the face, so such growth may be false. As the precursor lands, a ligand already lets go of much of its hold on the metal, so its binding includes that, and its first barriers aren't those of the whole molecule. Whether a search finds such a form is partly chance, and can make similar precursors' binding differ by over 2 eV. The precursor's carbon has no sink in the model's main runs, so any that stays shuts the face, and limits the growth by assumption. A lack of deposition by the precursor alone, or a window's upper end, is therefore no sign that it's stable. In the other limit, if its carbon can also become graphite with no barrier, which may be too easy, the precursor alone first goes on depositing at 50 °C in rev-vdW-DF2. Only bare C atoms and chains become graphite, so any other fragments can jam the face, and delay that by over 100 K. In rev-vdW-DF2 at 125 to 150 °C a dose converts or removes nearly all of the main solid in the one layer within reach, so with a deeper reach it might go on. Near or below the simulated amounts of Si*, DFT's layers rebuild the face or react, so their saturation is unsure, and a real face may go on reacting.", "rev-vdW-DF2": {"outcomes": {"50 to 100 °C": "unlimited growth, off the film's composition", "125 °C": "unlimited growth, off the film's composition; a dose converts or removes nearly all of the main solid within reach, so the amounts may depend on that assumed depth", "150 °C": "unlimited growth, off the film's composition, with solid C favoured; a dose converts or removes nearly all of the main solid within reach, so the amounts may depend on that assumed depth", "175 °C": "unlimited growth, off the film's composition", "200 to 650 °C": "unlimited growth, off the film's composition, with solid C favoured"}, "°C": [100, 150, 200, 250, 300, 350, 400], "Ni in a cycle": [460, 27000, 160000, 150000, 140000, 140000, 130000], "Si in a cycle": [920, 54000, 310000, 300000, 290000, 280000, 270000], "Ni from the precursor alone, with no sink for its carbon": [930, 21000, 160000, 150000, 140000, 140000, 130000], "Ni from the precursor alone, if its residues can form solids, and its carbon graphite, with no barrier": [930, 38000, 160000, 150000, 140000, 140000, 130000], "C left in broken ligands by its first dose": [17, 12, 8.3, 8.5, 8.1, 7.8, 7.8]}, "r²SCAN+rVV10": {"outcomes": {"50 to 125 °C": "unlimited growth, off the film's composition", "150 °C": "unlimited growth, off the film's composition; a dose converts or removes nearly all of the main solid within reach, so the amounts may depend on that assumed depth", "175 °C": "unlimited growth, off the film's composition, with solid C favoured; a dose converts or removes nearly all of the main solid within reach, so the amounts may depend on that assumed depth", "200 °C": "unlimited growth, off the film's composition", "225 to 650 °C": "unlimited growth, off the film's composition, with solid C favoured"}, "°C": [100, 150, 200, 250, 300, 350, 400], "Ni in a cycle": [50, 420, 15000, 86000, 130000, 130000, 130000], "Si in a cycle": [100, 840, 31000, 170000, 260000, 260000, 270000], "Ni from the precursor alone, with no sink for its carbon": [56, 170, 15000, 86000, 130000, 130000, 130000], "Ni from the precursor alone, if its residues can form solids, and its carbon graphite, with no barrier": [56, 280, 15000, 86000, 130000, 130000, 130000], "C left in broken ligands by its first dose": [16, 12, 8.1, 8.1, 8.8, 8.9, 8.5]}, "optB88-vdW": {"outcomes": {"50 to 125 °C": "unlimited growth, off the film's composition", "150 to 650 °C": "unlimited growth, off the film's composition, with solid C favoured"}, "°C": [100, 150, 200, 250, 300, 350, 400], "Ni in a cycle": [400, 7500, 76000, 150000, 140000, 140000, 130000], "Si in a cycle": [790, 15000, 150000, 300000, 280000, 190000, 160000], "Ni from the precursor alone, with no sink for its carbon": [500, 8400, 76000, 150000, 140000, 140000, 130000], "Ni from the precursor alone, if its residues can form solids, and its carbon graphite, with no barrier": [500, 8400, 76000, 150000, 140000, 140000, 130000], "still_changing_in_the_last_cycle": "75 °C", "C left in broken ligands by its first dose": [18, 11, 5.0, 5.0, 4.6, 4.5, 4.6]}, "RPBE": {"outcomes": {"50 to 225 °C": "unlimited growth, off the film's composition", "250 to 275 °C": "unlimited growth, off the film's composition, with solid C favoured", "300 to 650 °C": "unlimited growth"}, "°C": [100, 150, 200, 250, 300, 350, 400], "Ni in a cycle": [1900, 28000, 160000, 150000, 140000, 140000, 130000], "Si in a cycle": [98, 680, 3300, 13000, 53000, 94000, 86000], "Ni from the precursor alone, with no sink for its carbon": [1900, 28000, 160000, 150000, 140000, 140000, 130000], "Ni from the precursor alone, if its residues can form solids, and its carbon graphite, with no barrier": [1900, 28000, 160000, 150000, 140000, 140000, 130000], "C left in broken ligands by its first dose": [0.17, 0, 0, 0, 0, 0, 0]}, "rev-vdW-DF2, if every adsorbate crowds every other": {"50 °C": "unlimited growth", "75 to 100 °C": "no growth of Ni2Si", "125 °C": "unlimited growth, off the film's composition, with solid Si3N4 favoured; a dose converts or removes nearly all of the main solid within reach, so the amounts may depend on that assumed depth", "150 °C": "unlimited growth, off the film's composition; a dose converts or removes nearly all of the main solid within reach, so the amounts may depend on that assumed depth", "175 °C": "unlimited growth, off the film's composition", "200 °C": "unlimited growth, with solid Si3N4 favoured", "225 to 250 °C": "unlimited growth", "275 to 650 °C": "unlimited growth, off the film's composition, with solid C favoured"}}, "one_simulated_cycle": {"about": "Cycle 100 of rev-vdW-DF2's simulation at 50 °C, on each nm². Only the largest amounts are given.", "doses": [{"dose": "Ni(Me-amd)2", "gases_given_off_less_taken_up": {"CH3NC(CH3)NCH2(g)": 160, "Ni(Me-amd)2(g)": -83, "H2(g)": 81, "HMe-amd(g)": 0.018, "CH3NCH2(g)": 0.0095}, "left_after_its_purge": {"CH3NC(CH3)NCH2*": 3.9, "SiN(C(CH3)(NCH3))(CH3)*": 3.0, "Ni*": 2.0, "CH3NC*": 0.17}, "change_in_solids": {"Ni(s)": 40, "Ni2Si(s)": 21, "NiSi2(s)": -5.0, "Ni3Si(s)": 0.28, "Ni31Si12(s)": 0.064}}, {"dose": "SiH3N(CH3)2", "gases_given_off_less_taken_up": {"H2(g)": 330, "SiH3N(CH3)2(g)": -160, "CH3NCH2(g)": 160, "CH3NC(CH3)NCH2(g)": 3.0}, "left_after_its_purge": {"Si*": 15, "CH3NC(CH3)NCH2*": 3.8, "CH3NC*": 0.18, "CH2NC(CH3)NC*": 0.066}, "change_in_solids": {"NiSi2(s)": 88, "Ni(s)": -40, "Ni2Si(s)": -21, "Ni3Si(s)": -0.28, "Ni31Si12(s)": -0.064}}]}, "simulated_window_up_to_400_°C": {"rev-vdW-DF2": "none", "r²SCAN+rVV10": "none", "optB88-vdW": "none", "RPBE": "none", "agreement": "No functional has one.", "rev-vdW-DF2, if every adsorbate crowds every other": "none"}}